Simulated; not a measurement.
{"formula": "SrCu4S3", "space_group": "Cmcm", "property": "surface energy and band edges", "of": {"face": "(0 1 0)", "termination": "Sr, with 2 S at 1.42 Å beneath it as cut"}, "method": {"name": "r²SCAN on a slab, with HSE06 for the band edges that are marked so", "program": "dft", "known_error": "In our tests on ten faces, ionisation energies were on average 0.4 eV off in HSE06 and 0.8 in r²SCAN, and up to 1.1 and 1.7 too low (MgO), and seven faces' affinities 0.3 and 0.4 eV off on average, and up to 0.9 and 1.2; the surface energy is untested."}, "notes": ["The band edges are the crystal's own, and leave out the face's states in the gap.", "The cut isn't flat, but goes round some atoms.", "The cut breaks 20.7 Sr–S (3.17 to 3.33 Å) bonds per nm², for the two new faces together.", "The slab is bare and stoichiometric. A learned potential (PET-OMat) chose its cut and starting positions, from which r²SCAN relaxed it, with its middle held. A reconstruction may have been missed.", "The remaining notes are on the crystal's structure and ground state.", "r²SCAN puts Cu's and Ag's filled d levels too high, so such a compound's gap is typically 0.6 to 1.1 eV too narrow, and can close."], "caution": "Some of these results are doubtful; see the notes after them.", "values": {"surface_energy_J_per_m2": 0.44, "ionisation_energy_eV": 3.27, "electron_affinity_eV": 3.08, "ionisation_energy_hse06_eV": 3.72, "electron_affinity_hse06_eV": 2.83, "filled_surface_states_above_valence_top_eV": 0.24, "tensile_surface_stress_averaged_over_directions_N_per_m": -0.5, "outer_atoms_move_out_from_slab_middle_A": {"Sr": -1.08}}, "structure": {"cell": {"a": 3.881, "b": 14.119, "c": 9.963}, "sites": [["Sr", "4c", 0, 0.2443, 0.25], ["Cu", "8f", 0, 0.0018, 0.6263], ["Cu", "8f", 0, 0.4055, 0.5168], ["S", "4c", 0, 0.5666, 0.25], ["S", "8f", 0, 0.1549, 0.5595]], "relaxed_in": "r²SCAN", "starting_structure": "a guess, made by putting other elements into another crystal's structure, and relaxing or resizing it with learned potentials", "slab": {"atoms": 48, "thickness_A": 21.2, "surface_cell": {"a": 3.88, "b": 9.96, "gamma": 90.0}}}, "ground_state": {"method": "r²SCAN", "program": "dft", "energy_above_hull_meV_per_atom": 32, "magnetic_order": "none"}, "notes_on_the_results": {"notes": ["Relaxing moves Sr atoms by up to 1.1 Å, so the values are of a face that has rearranged, and may no longer end as it was cut.", "The surface energy isn't converged with thickness: a thinner slab gives 0.51 J/m².", "The surface stress isn't converged with thickness: a thinner slab gives -1.9 N/m."]}, "run_times": {"this_property": ["The learned potential PET-OMat, first guess at the structure, which DFT may not use (16 atoms): 7 s on 4 vCPUs (AMD EPYC).", "The learned potential PET-OMat, screening and relaxations of candidate slabs, 4 runs (at most 128 atoms): from 1.9 min (1 face) to 24 min (14 faces) on 16 vCPUs (AMD EPYC), summing to 31 min.", "r²SCAN relaxation in a fixed cell, 9 runs (cell with vacuum): from 16 s (32 atoms, 18 k-points, 4 steps) to 2.6 min (144 atoms, 6 k-points, 6 steps) on 16 vCPUs, summing to 10 min.", "r²SCAN single point, 14 runs: from 18 s (32 atoms, 4×4×4 k-mesh) to 6.8 min (48 atoms, 112 k-points, cell with vacuum) on 16 vCPUs, summing to 24 min.", "r²SCAN single point, 4 runs: from 25 s (16 atoms, 128 k-points) to 75 s (32 atoms, 15 k-points, cell with vacuum) on 4 vCPUs (Intel Xeon), summing to 3.2 min.", "r²SCAN single point with band energies, 4 runs (cell with vacuum): from 63 s (48 atoms, 84 k-points, bands at 21 k-points) to 5.2 min (96 atoms, 16 k-points, bands at 20 k-points) on 16 vCPUs, summing to 12 min.", "r²SCAN single point with band energies, 2 runs (16 atoms, bands at 1 k-point): 19 s (81 k-points) and 22 s (80 k-points) on 4 vCPUs (Intel Xeon).", "HSE06 single point with band energies (16 atoms, 81 k-points, bands at 2 k-points): 23 s on 16 vCPUs (AMD EPYC).", "HSE06 single point (16 atoms, 81 k-points): 2.4 min on 16 vCPUs (AMD EPYC).", "HSE06 single point, 2 runs (32 atoms, cell with vacuum): 95 s (18 k-points) and 95 s (15 k-points) on 16 vCPUs (AMD EPYC).", "Together these used 23 vCPU-hours.", "These runs were for 4 cuts of its faces together."]}}